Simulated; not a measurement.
{"formula": "AuOsBr6", "space_group": "C2/m", "property": "orbital make-up of the electronic states", "method": {"name": "r²SCAN+rVV10, with Löwdin's projections of the states", "program": "our DFT code", "known_error": "In our tests on 61 crystals, our DFT code and VASP agreed within 0.05 eV on a centre and 1 point on a share nine times in ten, but another choice of orbitals often changes a share by 10 to 60% of itself, and typically moves a centre by 0.1 eV, or by 0.3 for an early metal's d and 0.7 for a metal's p."}, "notes": ["Our DFT code projects the states on free atoms' orbitals, made orthogonal by Löwdin's method, and our own script averages over energy, so counts and shares are approximate.", "A shell's centre is the mean energy of the middle 80% of its filled states, over all its element's atoms, and its marks are the means around their 10% and 90% points. Its count includes its share of the bonds, so a formally empty shell has one too.", "Energies are from the valence-band top, and states are counted down to −12 eV, or −17 for Br 4p. A shell may have gaps between its marks, so its centre is a mean and needn't be a level. Weight in a distant band can pull a mark far out, and the centre too.", "The shares of the highest filled and the lowest empty state are means over any states that are degenerate with them. Those within 0.3 eV can differ, since a flatter band nearby can outweigh that state.", "The rest of the states lies in shells that aren't named, such as most elements' outer s, or in no orbital, as between the atoms. Most metals' empty p shells aren't projected on, so their neighbours' counts and shares take in part of that weight.", "These states are calculated without spin–orbit coupling, which would split Au 5d, Br 4p and Os 5d.", "The remaining notes are on the crystal's structure and ground state.", "Without a U, the gap in r²SCAN+rVV10 of a compound with moments on an open d shell can be several times too narrow.", "The magnetic orders were compared without spin–orbit coupling, which is strong on Os, and can change which is lowest.", "r²SCAN+rVV10 can choose the wrong magnetic order, or give one to a crystal that really has none."], "caution": "The crystal's structure or ground state is in some doubt; see the notes after the results.", "structure": {"cell": {"a": 6.825, "b": 10.77, "c": 6.763, "beta": 113.48}, "sites": [["Au", "2a", 0, 0, 0], ["Os", "2d", 0, 0.5, 0.5], ["Br", "4i", 0.2855, 0, 0.7127], ["Br", "8j", 0.2419, 0.3394, 0.7458]], "relaxed_in": "r²SCAN+rVV10", "starting_structure": "a calculated one from the Alexandria database"}, "values": {"filled_shells": {"Au 5d": {"electrons_per_atom": 9.4, "centre_eV": -3.6, "lower_mark_eV": -5.5, "upper_mark_eV": -1.7}, "Os 5d": {"electrons_per_atom": 6.3, "centre_eV": -3.01, "lower_mark_eV": -5.1, "upper_mark_eV": -0.5}, "Br 4p": {"electrons_per_atom": 5.2, "centre_eV": -2.92, "lower_mark_eV": -5.3, "upper_mark_eV": -0.9}}, "shares_within_0.3_eV_of_the_valence_band_top_percent": {"Br 4p": 65, "Au 5d": 27, "Os 5d": 5, "the rest": 2}, "shares_within_0.3_eV_of_the_conduction_band_bottom_percent": {"Br 4p": 47, "Os 5d": 33, "Au 5d": 18, "the rest": 2}, "shares_of_the_highest_filled_state_percent": {"Br 4p": 69, "Au 5d": 27, "Os 5d": 2, "the rest": 2}, "shares_of_the_lowest_empty_state_percent": {"Br 4p": 56, "Au 5d": 31, "Os 5d": 11, "the rest": 3}}, "ground_state": {"method": "r²SCAN+rVV10", "program": "our DFT code", "energy_above_hull_meV_per_atom": 18, "magnetic_order": "antiferromagnetic"}, "notes_on_the_results": {"notes": ["The remaining notes are on the crystal's structure and ground state.", "In its magnetic order, a distortion shifts atoms by up to 0.02 Å, which is averaged out in the structure that is given.", "The ground state's band edges weren't searched for again with spin–orbit coupling, so its gap with that may be too wide."]}, "run_times": {"this_property": ["Our DFT code, r²SCAN+rVV10 single point with density of states (32 atoms, 36 k-points, 288-point k-mesh for the density of states, spin-polarised): 5.5 min on 16 vCPUs (Intel Xeon)."]}}